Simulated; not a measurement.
{"formula": "Ga7AlAs8", "space_group": "F-43m", "property": "a dopant's or impurity's charge states, levels and formation energy", "of": {"defect": "Pd on Al's site"}, "series": ["Guests on Al's site in Ga7AlAs8 (F-43m)", "Pd on Al's site in different crystals"], "results": {"r²SCAN": {"method": {"name": "r²SCAN supercell at one k-point, searched from several starting structures in PBEsol, corrected for its size, and set against HSE06's band edges, with the energies of the states that are stable or nearly so from a larger supercell of 128 atoms at four k-points", "program": "VASP 6.6.1 for the supercells and the alignment of the band edges, and our DFT code for the host's permittivities, gap in HSE06 and competing phases, with our own scripts for the search, the relaxations and the size correction", "known_error": "As it's run here, against 33 measured levels of 4d and 5d metals on a site (21 in Si or Ge), this method was 0.18 eV off on average, or 14% of the gap (35% at worst), and mostly too high, where guessing mid-gap is 26% off. Any that it didn't find in the gap (5) count as at its edge. That passed our mark. The tests of the method as it's run here weren't blind: the calculation, and our rules for which values count, were refined after results on those cases had been seen, though nothing was fitted to them. Formation energies were checked only for 8 interstitial 3d metals in Si, and were 0.43 eV (16%) from measured ones on average, and mostly too low.", "formation_energies": "They are VASP's, all raised by 0.01 eV, which is our DFT code's difference from it on single points at a charge of −1, each with its own elements. That is because VASP's PAW files here are lighter."}, "values": {"host_band_gap_in_HSE06_eV": 1.48, "stable_charges": [0, -1, -2], "further_charges_may_be_stable": true, "transition_levels": [{"charges": "0/-1", "above_valence_band_eV": 0.7, "below_conduction_band_eV": 0.79}, {"charges": "-1/-2", "above_valence_band_eV": 1.2, "below_conduction_band_eV": 0.28}], "formation_energy_with_fermi_level_at_valence_band_top_eV": {"0": 2.05, "-1": 2.75, "-2": 3.95, "-3": 5.65}, "formation_energy_with_fermi_level_in_mid_gap_eV": 2.0, "growth_for_these_energies": {"favours_the_defect": "most", "chemical_potentials_from_elements_at_0_K_eV": {"Pd": -0.75, "Al": -1.11}, "in_equilibrium_with": ["solid PdAs₂ from the Materials Project", "solid AlAs from the Materials Project", "solid PdAl from the Materials Project"]}, "unpaired_electrons": {"0": 1, "-1": 2, "-2": 1}, "capture_of_a_carrier": {"check_of_the_relaxation_energy": {"method": "r²SCAN in VASP, on its own structures, corrected for each cell's size", "in_the_first_supercell_at_one_k_point_eV": 0.08, "in_128_atoms_with_four_k_points_eV": 0.07, "note": "With those four the defect's level is a partly filled band, which can hide a real Jahn–Teller distortion, so that cell's value may itself be too low."}, "charge_before": 0, "captures": "electron", "zero_phonon_line_eV": 0.79, "relaxation_energy_eV": 0.08, "mean_phonon_energy_meV": null, "huang_rhys_factor": null, "classical_barrier_to_nonradiative_capture_eV": null, "emission_peak_if_radiative_eV": 0.71, "emission_width_at_300_K_eV": 0.15}}, "bader_charges": {"method": "Bader's partition of r²SCAN's density in our DFT code, on VASP's structures and spins, in units of e. They are usually much smaller than formal charges.", "by_the_cell's_charge": {"+1": {"guest": -0.11, "atom_that_it_replaces": 2.1, "nearest_neighbours": [{"element": "As", "count": 4, "mean_charge": -0.5, "in_the_perfect_crystal": -1.11}]}, "0": {"guest": -0.11, "atom_that_it_replaces": 2.1, "nearest_neighbours": [{"element": "As", "count": 4, "mean_charge": -0.54, "in_the_perfect_crystal": -1.11}]}, "−1": {"guest": -0.12, "atom_that_it_replaces": 2.1, "nearest_neighbours": [{"element": "As", "count": 4, "mean_charge": -0.59, "in_the_perfect_crystal": -1.11}]}, "−2": {"guest": -0.2, "atom_that_it_replaces": 2.1, "nearest_neighbours": [{"element": "As", "count": 4, "mean_charge": -0.61, "in_the_perfect_crystal": -1.11}]}}}, "second_code": {"method": "Our DFT code repeated the stable states in r²SCAN as single points on VASP's structures and spins, with its own PAW files and its own energies of the elements. It then searched each for a lower electronic state, with the spin free and the atoms held. The structures, the band edges, any change in a larger supercell and any hydrogen-like estimate are taken from the first calculation, so those aren't checked.", "levels_above_valence_band": {"(0/−1)": {"VASP_eV": 0.7, "dft_eV": 0.69, "difference_as_percent_of_the_gap": -0.5}, "(−1/−2)": {"VASP_eV": 1.2, "dft_eV": 1.19, "difference_as_percent_of_the_gap": -0.7}}, "formation_energy_from_the_elements_in_mid_gap": {"VASP_eV": 2.36, "dft_eV": 2.37, "difference_as_percent": 0.3}, "search_by_charge": {"+1": "It found no state more than 0.05 eV lower.", "0": "It found no state more than 0.05 eV lower.", "−1": "It found no state more than 0.05 eV lower.", "−2": "It found no state more than 0.05 eV lower."}}}, "HSE06": {"method": {"name": "HSE06 supercell at one k-point, with the atoms relaxed from where r²SCAN left them after a search in PBEsol, and corrected for its size, with r²SCAN's changes of energy in a larger supercell of 128 atoms at four k-points", "program": "Our DFT code, after the semilocal runs in VASP 6.6.1, with our own scripts for the search, the relaxations and the size correction", "known_error": "As it's run here, against 33 measured levels of 4d and 5d metals on a site (21 in Si or Ge), this method was 0.12 eV off on average, or 10% of the gap (32% at worst), and mostly too high, where guessing mid-gap is 26% off. Any that it didn't find in the gap (6) count as at its edge. That passed our mark. The tests of the method as it's run here weren't blind: the calculation, and our rules for which values count, were refined after results on those cases had been seen, though nothing was fitted to them."}, "values": {"host_band_gap_eV": 1.48, "stable_charges": [1, 0, -1, -2], "transition_levels": [{"charges": "+1/0", "above_valence_band_eV": 0.18, "below_conduction_band_eV": 1.3}, {"charges": "0/-1", "above_valence_band_eV": 0.61, "below_conduction_band_eV": 0.88}, {"charges": "-1/-2", "above_valence_band_eV": 1.16, "below_conduction_band_eV": 0.33}], "capture_of_a_carrier": {"check_of_the_relaxation_energy": {"method": "r²SCAN in VASP, on its own structures, corrected for each cell's size", "in_the_first_supercell_at_one_k_point_eV": 0.08, "in_128_atoms_with_four_k_points_eV": 0.07, "note": "With those four the defect's level is a partly filled band, which can hide a real Jahn–Teller distortion, so that cell's value may itself be too low."}, "charge_before": 0, "captures": "electron", "zero_phonon_line_eV": 0.88, "relaxation_energy_eV": 0.1, "mean_phonon_energy_meV": 24, "huang_rhys_factor": 4.2, "classical_barrier_to_nonradiative_capture_eV": 1.47, "emission_peak_if_radiative_eV": 0.77, "emission_width_at_300_K_eV": 0.18}}}, "DD-RSH-CAM": {"method": {"name": "DD-RSH-CAM supercell at one k-point, with the atoms relaxed from where r²SCAN left them after a search in PBEsol, and corrected for its size, with r²SCAN's changes of energy in a larger supercell of 128 atoms at four k-points", "program": "Our DFT code, after the semilocal runs in VASP 6.6.1, with our own scripts for the search, the relaxations and the size correction", "known_error": "As it's run here, against 31 measured levels of 4d and 5d metals on a site (21 in Si or Ge), this method was 0.17 eV off on average, or 13% of the gap (32% at worst), and mostly too high, where guessing mid-gap is 25% off. Any that it didn't find in the gap (6) count as at its edge. That passed our mark. It gave no value for 2 more. The tests of the method as it's run here weren't blind: the calculation, and our rules for which values count, were refined after results on those cases had been seen, though nothing was fitted to them."}, "values": {"host_band_gap_eV": 1.71, "stable_charges": [1, 0, -1, -2], "transition_levels": [{"charges": "+1/0", "above_valence_band_eV": 0.22, "below_conduction_band_eV": 1.49}, {"charges": "0/-1", "above_valence_band_eV": 0.62, "below_conduction_band_eV": 1.09}, {"charges": "-1/-2", "above_valence_band_eV": 1.2, "below_conduction_band_eV": 0.51}], "capture_of_a_carrier": {"check_of_the_relaxation_energy": {"method": "r²SCAN in VASP, on its own structures, corrected for each cell's size", "in_the_first_supercell_at_one_k_point_eV": 0.08, "in_128_atoms_with_four_k_points_eV": 0.07, "note": "With those four the defect's level is a partly filled band, which can hide a real Jahn–Teller distortion, so that cell's value may itself be too low."}, "charge_before": 0, "captures": "electron", "zero_phonon_line_eV": 1.09, "relaxation_energy_eV": 0.11, "mean_phonon_energy_meV": 25, "huang_rhys_factor": 4.3, "classical_barrier_to_nonradiative_capture_eV": 2.3, "emission_peak_if_radiative_eV": 0.99, "emission_width_at_300_K_eV": 0.18}}}}, "agreement": "The functionals r²SCAN, HSE06 and DD-RSH-CAM agree that this defect can turn negative (an acceptor level), but not on whether it can also turn positive (a donor level): in r²SCAN it is stable at a charge of 0, −1 and −2; in HSE06 and DD-RSH-CAM at +1, 0, −1 and −2. A level counts here however deep it is, and needn't dope the crystal. In r²SCAN a state at a disputed charge isn't counted, so that difference may not be real. Further charges may be stable in r²SCAN. Of the levels that can be compared, (0/−1) differs most: r²SCAN, HSE06 and DD-RSH-CAM put it 47%, 41% and 36% of the way up their gaps, and differ by 11% of the gap. These results aren't independent: the hybrids start from r²SCAN's structures and spins, or from each other's, and try no other charge, and r²SCAN takes HSE06's band edges.", "formation_energy_from_the_elements_in_mid_gap": {"about": "The guest comes from its element at 0 K, and any atom that it replaces returns to its own, so no compound limits their chemical potentials. The Fermi level is in the middle of HSE06's gap, and each method has its own lowest charge there. The elements have r²SCAN's structures and magnetic orders in each method, but for weak moments and moves worth under 0.05 eV, and any change that r²SCAN found in a larger supercell is added in each. Unless it's noted otherwise, the r²SCAN and rev-vdW-DF2 values are VASP's, shifted by our DFT code's difference from it on single points in r²SCAN. The HSE06 value comes from the same code and supercells as its levels, with no dispersion forces. The rev-vdW-DF2 value comes from single points in VASP on r²SCAN's structures and spins, at each charge within 0.5 eV of the lowest in r²SCAN. HSE06's and rev-vdW-DF2's formation energies haven't been checked against measurements. The charge in mid-gap is −1 in r²SCAN, −1 in HSE06, 0 in rev-vdW-DF2. HSE06's value rests on elemental Pd, and a hybrid is poorly suited to a metal with partly filled d bands.", "r²SCAN": {"program": "VASP, shifted towards our DFT code", "charge": -1, "energy_eV": 2.37}, "HSE06": {"program": "our DFT code", "charge": -1, "energy_eV": 2.24, "by_charge_with_fermi_level_at_valence_band_top_eV": {"+1": 2.19, "0": 2.37, "−1": 2.98, "−2": 4.14}}, "rev-vdW-DF2": {"program": "VASP, shifted towards our DFT code", "charge": 0, "energy_eV": 2.09}, "agreement": {"on_the_sign": "they agree", "spread_eV": 0.28, "spread_as_percent_of_the_mean_size": 13}}, "explaining_quantities": {"about": "These are for the first supercell, and the charges that came out stable, except those whose energy is only an estimate. Each functional relaxes from the last one's structure, and stops once it's predicted to gain under 8 meV more (16 in r²SCAN, after its first step), so distances may be a few hundredths of an Å off its own minimum, or still the last one's. One k-point can split bonds that should be equal, by as much as 6% for a soft centre in a narrow gap, and so a splitting of that size doesn't show a real distortion. A guest's move off its site may be false too. Orbitals are Kohn–Sham ones at the supercell's one k-point, which misses the band edges, and count from that functional's own valence-band top with no correction for the cell's charge, so they aren't transition levels. The nearest atoms needn't all be bonded.", "host_band_edges_on_r²SCAN's_structure_with_the_mean_potentials_aligned": {"r²SCAN": {"valence_band_top_eV": 0.0, "conduction_band_bottom_eV": 1.06}, "HSE06": {"valence_band_top_eV": -0.17, "conduction_band_bottom_eV": 1.31}}, "host_static_permittivity_in_r²SCAN_principal_values": [13.1, 13.1, 13.1], "r²SCAN": {"moments_and_shares": "within VASP's atomic spheres", "nearest_atoms_of_the_replaced_atom_Å": {"As": [2.45, 2.45, 2.45, 2.45]}, "by_charge": {"+1": {"is_settled": false, "nearest_atoms_Å": {"As": [2.42, 2.42, 2.43, 2.44]}, "guest_off_its_site_Å": 0.03, "largest_move_of_a_host_atom_Å": 0.1, "the_cell's_moment_μB": 0, "highest_filled_orbital": {"eV": -0.1, "percent_on_the_guest": 39}, "lowest_empty_orbital": {"eV": 0.39, "percent_on_the_guest": 31}}, "0": {"nearest_atoms_Å": {"As": [2.42, 2.43, 2.44, 2.44]}, "guest_off_its_site_Å": 0.03, "largest_move_of_a_host_atom_Å": 0.12, "the_cell's_moment_μB": 1, "moment_on_the_guest_μB": 0.27, "highest_filled_orbital": {"eV": 0.27, "percent_on_the_guest": 27}, "lowest_empty_orbital": {"eV": 0.46, "percent_on_the_guest": 33}}, "-1": {"nearest_atoms_Å": {"As": [2.44, 2.44, 2.44, 2.44]}, "guest_off_its_site_Å": 0.05, "largest_move_of_a_host_atom_Å": 0.06, "the_cell's_moment_μB": 2, "moment_on_the_guest_μB": 0.6, "highest_filled_orbital": {"eV": 0.37, "percent_on_the_guest": 30}, "lowest_empty_orbital": {"eV": 0.89, "percent_on_the_guest": 42}}, "-2": {"nearest_atoms_Å": {"As": [2.42, 2.42, 2.43, 2.43]}, "guest_off_its_site_Å": 0.06, "largest_move_of_a_host_atom_Å": 0.09, "the_cell's_moment_μB": 1, "moment_on_the_guest_μB": 0.35, "highest_filled_orbital": {"eV": 0.8, "percent_on_the_guest": 43}, "lowest_empty_orbital": {"eV": 1.11, "percent_on_the_guest": 47}}}}, "HSE06": {"moments_and_shares": "Hirshfeld's and Voronoi's, in our DFT code", "nearest_atoms_of_the_replaced_atom_Å": {"As": [2.45, 2.45, 2.45, 2.45]}, "by_charge": {"+1": {"nearest_atoms_Å": {"As": [2.42, 2.42, 2.42, 2.44]}, "guest_off_its_site_Å": 0.05, "largest_move_of_a_host_atom_Å": 0.13, "the_cell's_moment_μB": 0, "highest_filled_orbital": {"eV": -0.28, "percent_on_the_guest": 22}, "lowest_empty_orbital": {"eV": 0.64, "percent_on_the_guest": 21}}, "0": {"nearest_atoms_Å": {"As": [2.41, 2.43, 2.44, 2.45]}, "guest_off_its_site_Å": 0.04, "largest_move_of_a_host_atom_Å": 0.14, "the_cell's_moment_μB": 1, "moment_on_the_guest_μB": 0.3, "highest_filled_orbital": {"eV": 0.17, "percent_on_the_guest": 14}, "lowest_empty_orbital": {"eV": 0.75, "percent_on_the_guest": 24}}, "-1": {"nearest_atoms_Å": {"As": [2.44, 2.44, 2.44, 2.45]}, "guest_off_its_site_Å": 0.06, "largest_move_of_a_host_atom_Å": 0.07, "the_cell's_moment_μB": 2, "moment_on_the_guest_μB": 0.68, "highest_filled_orbital": {"eV": 0.25, "percent_on_the_guest": 16}, "lowest_empty_orbital": {"eV": 1.24, "percent_on_the_guest": 31}}, "-2": {"nearest_atoms_Å": {"As": [2.42, 2.42, 2.43, 2.43]}, "guest_off_its_site_Å": 0.08, "largest_move_of_a_host_atom_Å": 0.11, "the_cell's_moment_μB": 1, "moment_on_the_guest_μB": 0.42, "highest_filled_orbital": {"eV": 0.65, "percent_on_the_guest": 26}, "lowest_empty_orbital": {"eV": 1.56, "percent_on_the_guest": 36}}}}, "DD-RSH-CAM": {"moments_and_shares": "Hirshfeld's and Voronoi's, in our DFT code", "nearest_atoms_of_the_replaced_atom_Å": {"As": [2.44, 2.44, 2.44, 2.44]}, "by_charge": {"+1": {"nearest_atoms_Å": {"As": [2.41, 2.41, 2.41, 2.44]}, "guest_off_its_site_Å": 0.03, "largest_move_of_a_host_atom_Å": 0.12, "the_cell's_moment_μB": 0, "highest_filled_orbital": {"eV": -0.27, "percent_on_the_guest": 20}, "lowest_empty_orbital": {"eV": 0.74, "percent_on_the_guest": 20}}, "0": {"nearest_atoms_Å": {"As": [2.4, 2.42, 2.44, 2.45]}, "guest_off_its_site_Å": 0.04, "largest_move_of_a_host_atom_Å": 0.13, "the_cell's_moment_μB": 1, "moment_on_the_guest_μB": 0.32, "highest_filled_orbital": {"eV": 0.15, "percent_on_the_guest": 12}, "lowest_empty_orbital": {"eV": 0.82, "percent_on_the_guest": 22}}, "-1": {"nearest_atoms_Å": {"As": [2.43, 2.43, 2.44, 2.45]}, "guest_off_its_site_Å": 0.06, "largest_move_of_a_host_atom_Å": 0.07, "the_cell's_moment_μB": 2, "moment_on_the_guest_μB": 0.72, "highest_filled_orbital": {"eV": 0.21, "percent_on_the_guest": 13}, "lowest_empty_orbital": {"eV": 1.37, "percent_on_the_guest": 31}}, "-2": {"nearest_atoms_Å": {"As": [2.42, 2.43, 2.43, 2.43]}, "guest_off_its_site_Å": 0.08, "largest_move_of_a_host_atom_Å": 0.11, "the_cell's_moment_μB": 1, "moment_on_the_guest_μB": 0.47, "highest_filled_orbital": {"eV": 0.62, "percent_on_the_guest": 23}, "lowest_empty_orbital": {"eV": 1.76, "percent_on_the_guest": 37}}}}}, "structure": {"host": {"relaxed_in": "r²SCAN", "relaxed_by": "our DFT code", "cell": {"a": 11.34}, "sites": [["Ga", "4a", 0, 0, 0], ["Ga", "24g", 0.0002, 0.25, 0.25], ["Al", "4b", 0.5, 0.5, 0.5], ["As", "16e", 0.3751, 0.3751, 0.3751], ["As", "16e", 0.875, 0.875, 0.875]], "starting_structure": "an ordered model of a disordered alloy, made by putting other elements into a structure from the Materials Project or the Crystallography Open Database and relaxing it with the learned potential PET-OMat"}, "defect_in_r²SCAN": {"supercell_vectors_Å": [[0.0, 11.34, 0.0], [-11.34, 0.0, 0.0], [0.0, 0.0, 11.34]], "the_16_nearest_atoms_from_the_guest_by_charge_Å": {"+1, not settled": [["As", -1.44, 1.3, 1.45], ["As", 1.31, -1.44, 1.44], ["As", -1.44, -1.44, -1.33], ["As", 1.4, 1.4, -1.42], ["Ga", -2.82, 2.79, -0.02], ["Ga", 2.8, -2.82, -0.02], ["Ga", 0.02, 2.8, 2.82], ["Ga", 2.81, 0.01, 2.82], ["Ga", -2.82, 0.01, -2.82], ["Ga", 0.02, -2.83, -2.82], ["Ga", 2.83, 2.83, -0.04], ["Ga", 0.04, 2.83, -2.84], ["Ga", 2.83, 0.04, -2.84], ["Ga", -2.87, -2.87, 0.03], ["Ga", -0.04, -2.87, 2.87], ["Ga", -2.88, -0.04, 2.87]], "0": [["As", 1.29, -1.43, 1.46], ["As", -1.39, 1.33, 1.48], ["As", -1.4, -1.47, -1.36], ["As", 1.4, 1.41, -1.43], ["Ga", 2.76, -2.81, -0.01], ["Ga", -2.79, 2.77, 0.0], ["Ga", 2.79, 0.0, 2.82], ["Ga", -2.81, -0.02, -2.81], ["Ga", 2.81, 2.82, -0.05], ["Ga", 2.81, 0.03, -2.84], ["Ga", 0.0, 2.83, 2.85], ["Ga", 0.04, 2.83, -2.84], ["Ga", -0.01, -2.86, -2.84], ["Ga", -2.85, -2.86, 0.0], ["Ga", -2.86, -0.02, 2.86], ["Ga", -0.04, -2.88, 2.87]], "-1": [["As", 1.41, 1.41, -1.41], ["As", -1.45, 1.33, 1.44], ["As", 1.34, -1.45, 1.44], ["As", -1.44, -1.45, -1.34], ["Ga", -2.83, 2.78, 0.03], ["Ga", 2.81, 2.81, -0.03], ["Ga", 2.79, -0.03, 2.84], ["Ga", -0.03, 2.79, 2.84], ["Ga", 2.79, -2.84, 0.03], ["Ga", 2.81, 0.03, -2.81], ["Ga", 0.03, 2.81, -2.81], ["Ga", -2.84, -0.03, -2.79], ["Ga", -0.03, -2.84, -2.79], ["Ga", -0.01, -2.87, 2.87], ["Ga", -2.87, -2.87, 0.01], ["Ga", -2.87, -0.01, 2.87]], "-2": [["As", -1.31, -1.49, -1.38], ["As", -1.31, 1.39, 1.49], ["As", 1.46, 1.37, -1.37], ["As", 1.39, -1.41, 1.4], ["Ga", -2.73, -0.08, -2.78], ["Ga", -2.73, 2.78, 0.08], ["Ga", 0.12, 2.8, -2.79], ["Ga", -2.76, 0.04, 2.86], ["Ga", -2.76, -2.86, -0.03], ["Ga", 2.84, -0.03, 2.82], ["Ga", 2.84, -2.82, 0.03], ["Ga", 2.87, 0.04, -2.8], ["Ga", 2.87, 2.8, -0.04], ["Ga", 0.08, -2.85, 2.85], ["Ga", 0.01, -2.88, -2.84], ["Ga", 0.01, 2.84, 2.88]]}}}, "notes": {"on all the methods": ["Charges from +1 to −3 were calculated, in a supercell of 64 atoms whose images lie 11.3 Å apart. There, at one mean-value k-point, away from Γ, VASP relaxed 45 defect structures with PBEsol, and then, with r²SCAN, the best at each charge that the defect held. A relaxation stops, often at its first step in the second functional, once it is predicted to gain under 4 meV more in the first or 8 meV in the second (16 after its first step), and that gain is counted. One that runs out of steps may have up to 50 meV left. The size correction (after Kumagai and Oba) uses a static permittivity of 13.1. Of the structures in PBEsol, 28 began from random distortions, at charges of +1, 0, −1, −2 and −3. Where PBEsol left other forms near the best there, the lowest few were relaxed in r²SCAN too. That stage found no clearly lower state that is counted.", "Only the nearest neighbours are listed, so longer bonds may be left out.", "Every value leaves out spin–orbit coupling, which in r²SCAN narrows the host's gap by 0.10 eV (10%).", "The host was relaxed with its symmetry kept. On a coarser k-mesh that both codes took, VASP's gap with the supercell's PAW files differs from our DFT code's in HSE06 by −0.015 eV (−1.0%), and in DD-RSH-CAM by −0.066 eV (−3.8%). The conduction-band bottom is set by our DFT code's gap, so depths below it from VASP's cells would change by as much against VASP's own.", "DD-RSH-CAM's share of exact exchange comes from the electronic permittivity in r²SCAN, and wasn't made self-consistent. Fitted to the screening in the random-phase approximation on r²SCAN's bands, its inverse range is 1.20 Å⁻¹.", "The search can still miss a lower structure. In 91 settled defects of a random sample, twelve further random starting structures at each charge that they held lowered the least energy at some Fermi level by over 0.1 eV in 11, in r²SCAN's first supercell. The median of those falls was 0.4 eV (17% of the gap), and the largest 1.9 eV. Counting unstable charges too, 27 of 424 states fell by over 0.1 eV. This record's values include no such further random structures.", "To scale any error here, 0.1 eV is 6.7% of this crystal's gap in HSE06. The tests and other runs of ours that the methods' notes cite mostly used earlier builds of the programs."], "on r²SCAN": ["Aligned by the mean electrostatic potential, HSE06's valence-band top lies 0.17 eV below r²SCAN's, and its conduction-band bottom 0.25 eV above r²SCAN's, whose gap is 1.06 eV with the supercell's settings. Unless it is said below, a deep level stays put while those edges move, so its depth changes by that edge's shift.", "With r²SCAN, VASP also relaxed the states that are stable or nearly so in a larger supercell, of 128 atoms whose images lie 16.0 Å apart, and corrected them likewise. That changed their energies by +0.24 eV at +1, +0.14 eV at 0, +0.18 eV at −1, +0.09 eV at −2 and +0.10 eV at −3. In that cell they and the perfect crystal were last relaxed with four k-points in place of one, which by itself changed their energies by up to 0.12 eV. The results include those changes, while the structures and the relaxation that follows a capture are the first cell's. Any other charge takes the change of the nearest one that was repeated. Counting from the valence-band top, the first cell alone gave (+1/0) at 0.41 eV; (0/−1) at 0.66 eV; (−1/−2) at 1.29 eV. Not all of that is settled. A still larger cell might move (+1/0) and the formation energy by up to as much again, either way.", "It isn't clear whether one of its orbitals shifts with a band edge from r²SCAN to HSE06, which leaves its donor level (between 1.18 and 1.48 eV below the conduction-band bottom) unsettled.", "At a charge of −1, with two unpaired electrons and 44% of the atoms' spin on one Pd, it has 4 As at 2.44 Å, where Al had 4 As at 2.45 Å. At a charge of −2, with one unpaired electron and 49% of the atoms' spin on one Pd, it has 4 As at 2.42 Å, where Al had 4 As at 2.45 Å. At a charge of 0, with one unpaired electron and 54% of the atoms' spin on one Pd and one As, it has 4 As at 2.42 to 2.44 Å, where Al had 4 As at 2.45 Å. At a charge of +1, it has 4 As at 2.43 Å, where Al had 4 As at 2.45 Å.", "These energies put the crystal 2 meV per atom above its competing phases of other formulas, which is within the functional's error, so it is taken as level with them, which narrows the chemical potentials' range or fixes them.", "At a charge of 0 the defect can capture an electron from the conduction-band bottom, which frees 0.79 eV. The atoms then move, by 1.5 amu^½ Å in mass-weighted distance, and give 0.08 eV to phonons, so the emission peaks at 0.71 eV. They relax too little within the cell for the phonons' energy to be told from noise, but by a classical estimate the band is 0.15 eV wide at half its height at 300 K. As it came, that energy is 25 meV, for a Huang–Rhys factor of 3.2, which is only for information. The two states' parabolas cross 1.5 eV up, which is the classical barrier to capture without light. Any error in HSE06's gap passes into these energies. This isn't the light of a transition within Pd's own d or f shells, which wasn't calculated. With so little relaxation the barrier can't be told from noise either. In our tests of an earlier version of this method in GaN, emission peaks were 0.15 to 0.9 eV too low, or 4 to 26% of its gap.", "Where Pd has a partly filled d or f shell, its levels are less sure, since r²SCAN misplaces such a shell. That near the conduction-band bottom, and at so high a charge, (−1/−2) may not lie in the gap at all, given the error of the correction for the cell's size. No sure result came of the search for a distortion that traps a hole at a charge of −3, so a lower state at a charge of −2 may have been missed.", "The energy at a charge of +1 turns on whether one of its orbitals shifts with a band edge from r²SCAN to HSE06, so neither that nor its levels are settled. Whether a charge more positive than 0 is stable isn't known, since that turns on an energy that this method can't give.", "These numbers aren't settled, and are only for information. With the Fermi level at the valence-band top, the formation energy came out at 1.75 eV at a charge of +1. Counted from the valence-band top, the runs put the level (+1/0) at 0.30 eV.", "The chemical potentials rest on energies at 0 K in r²SCAN, by our DFT code, of the elements, the host and any competing phases, each relaxed within its symmetry and searched for lower magnetic states in small cells. Those phases were picked from lists of known and predicted crystals by earlier calculations and learned potentials' estimates, so one may have been missed. Unmeasured cells that seem to be only the host with a little of the guest weren't counted."], "on HSE06": ["Our DFT code then relaxed the perfect cell and seven of the defect's structures in HSE06, on the same lattice. The perfect cell's atoms hardly moved. The valence-band top and the gap of 1.48 eV are HSE06's by our DFT code for the crystal's own cell, whose atoms were relaxed likewise, but on a k-mesh and with its symmetry kept. That hardly changed the gap.", "At each structure's end our DFT code searched for a lower electronic state, with the net spin free. The atoms were held in that search, so it can miss a state that is lower only once they have moved. For the states that count it found none more than 0.03 eV lower.", "With r²SCAN, VASP also relaxed the states that are stable or nearly so in a larger supercell, of 128 atoms whose images lie 16.0 Å apart, and corrected them likewise. That changed their energies by +0.24 eV at +1, +0.14 eV at 0, +0.18 eV at −1, +0.09 eV at −2 and +0.10 eV at −3. In that cell they and the perfect crystal were last relaxed with four k-points in place of one, which by itself changed their energies by up to 0.12 eV. HSE06 wasn't run in that cell, and its energies at those charges are given the same changes. A still larger cell might move a level by up to as much again, either way. Any other charge takes the change of the nearest one that was repeated.", "As the Fermi level rises through the gap, the defect's charge goes from +1 to 0, then −1, then −2. (+1/0) lies 0.18 eV above the valence-band top and 1.30 eV below the conduction-band bottom. (0/−1) lies 0.61 eV above the valence-band top and 0.88 eV below the conduction-band bottom. (−1/−2) lies 1.16 eV above the valence-band top and 0.33 eV below the conduction-band bottom.", "Counting from the valence-band top, the study from r²SCAN's energies, in the same gap, has (+1/0) at 0.30 eV; (0/−1) at 0.70 eV; (−1/−2) at 1.20 eV. Not all of that study's levels are settled.", "At a charge of −1, with two unpaired electrons and 34% of the atoms' spin on one Pd, it has 4 As at 2.44 Å, where Al had 4 As at 2.45 Å. At a charge of 0, with one unpaired electron and 62% of the atoms' spin on one Pd and two As, it has 4 As at 2.41 to 2.45 Å, where Al had 4 As at 2.45 Å. At a charge of −2, with one unpaired electron and 41% of the atoms' spin on one Pd, it has 4 As at 2.43 Å, where Al had 4 As at 2.45 Å. At a charge of +1, it has 4 As at 2.42 Å, where Al had 4 As at 2.45 Å.", "The defect's own relaxation in HSE06 gained 0.01 eV at +1, 0.01 eV at 0, 0.01 eV at −1, 0.00 eV at −2 and 0.01 eV at −3.", "At a charge of 0 the defect can capture an electron from the conduction-band bottom, which frees 0.88 eV. The atoms then move, by 1.9 amu^½ Å in mass-weighted distance, and give 0.10 eV to phonons, so the emission peaks at 0.77 eV. By the forces that set off that motion, the phonons' mean energy is 24 meV, and so the Huang–Rhys factor is 4.2. That makes the band 0.12 eV wide at half its height in the cold, and 0.18 eV at 300 K. The two states' parabolas cross 1.5 eV up, which is the classical barrier to capture without light. Any error in HSE06's gap passes into these energies. Stiff modes rule the phonons' mean energy, so the Huang–Rhys factor is a lower bound. This isn't the light of a transition within Pd's own d or f shells, which wasn't calculated. This hybrid's light, as it's calculated here, wasn't checked against measurement.", "Where Pd has a partly filled d or f shell, its levels are less sure, since its starting structures and spins come from semilocal functionals, and a hybrid too can misplace such a shell. No sure result came of the search for a distortion that traps a hole at a charge of −3, so a lower state at a charge of −2 may have been missed."], "on DD-RSH-CAM": ["Our DFT code then relaxed the perfect cell and seven of the defect's structures in DD-RSH-CAM, on the same lattice. The perfect cell's atoms moved by up to 0.01 Å, which gained 0.00 eV, and the defect's structures were given the same moves beforehand. The valence-band top and the gap of 1.71 eV are DD-RSH-CAM's by our DFT code for the crystal's own cell, whose atoms were relaxed likewise, but on a k-mesh and with its symmetry kept. That hardly changed the gap. DD-RSH-CAM's share of exact exchange falls from 100% at short range to 9% at long range, which is the inverse of the crystal's electronic permittivity, and is half way between at 0.4 Å.", "At each structure's end our DFT code searched for a lower electronic state, with the net spin free. The atoms were held in that search, so it can miss a state that is lower only once they have moved. For the states that count it found none more than 0.03 eV lower.", "With r²SCAN, VASP also relaxed the states that are stable or nearly so in a larger supercell, of 128 atoms whose images lie 16.0 Å apart, and corrected them likewise. That changed their energies by +0.24 eV at +1, +0.14 eV at 0, +0.18 eV at −1, +0.09 eV at −2 and +0.10 eV at −3. In that cell they and the perfect crystal were last relaxed with four k-points in place of one, which by itself changed their energies by up to 0.12 eV. DD-RSH-CAM wasn't run in that cell, and its energies at those charges are given the same changes. A still larger cell might move a level by up to as much again, either way. Any other charge takes the change of the nearest one that was repeated.", "As the Fermi level rises through the gap, the defect's charge goes from +1 to 0, then −1, then −2. (+1/0) lies 0.22 eV above the valence-band top and 1.49 eV below the conduction-band bottom. (0/−1) lies 0.62 eV above the valence-band top and 1.09 eV below the conduction-band bottom. (−1/−2) lies 1.20 eV above the valence-band top and 0.51 eV below the conduction-band bottom.", "Counting from the valence-band top, the study from r²SCAN's energies, in HSE06's gap of 1.5 eV, has (+1/0) at 0.30 eV; (0/−1) at 0.70 eV; (−1/−2) at 1.20 eV. That puts (+1/0) 1.18 eV, (0/−1) 0.79 eV and (−1/−2) 0.28 eV below HSE06's conduction-band bottom. Not all of that study's levels are settled.", "At a charge of −1, with two unpaired electrons and 36% of the atoms' spin on one Pd, it has 4 As at 2.44 Å, where Al had 4 As at 2.44 Å. At a charge of 0, with one unpaired electron and 64% of the atoms' spin on one Pd and two As, it has 4 As at 2.40 to 2.45 Å, where Al had 4 As at 2.44 Å. At a charge of −2, with one unpaired electron and 46% of the atoms' spin on one Pd, it has 4 As at 2.43 Å, where Al had 4 As at 2.44 Å. At a charge of +1, it has 4 As at 2.41 to 2.44 Å, where Al had 4 As at 2.44 Å.", "The defect's own relaxation in DD-RSH-CAM gained 0.01 eV at +1, 0.01 eV at 0, 0.01 eV at −1, 0.01 eV at −2 and 0.01 eV at −3.", "At a charge of 0 the defect can capture an electron from the conduction-band bottom, which frees 1.09 eV. The atoms then move, by 2.0 amu^½ Å in mass-weighted distance, and give 0.11 eV to phonons, so the emission peaks at 0.99 eV. By the forces that set off that motion, the phonons' mean energy is 25 meV, and so the Huang–Rhys factor is 4.3. That makes the band 0.12 eV wide at half its height in the cold, and 0.18 eV at 300 K. The two states' parabolas cross 2.3 eV up, which is the classical barrier to capture without light. Any error in DD-RSH-CAM's gap passes into these energies. Stiff modes rule the phonons' mean energy, so the Huang–Rhys factor is a lower bound. This isn't the light of a transition within Pd's own d or f shells, which wasn't calculated. This hybrid's light, as it's calculated here, wasn't checked against measurement.", "Where Pd has a partly filled d or f shell, its levels are less sure, since its starting structures and spins come from semilocal functionals, and a hybrid too can misplace such a shell. No sure result came of the search for a distortion that traps a hole at a charge of −3, so a lower state at a charge of −2 may have been missed."]}, "run_times": ["HSE06 single point, with a search for lower states, in our DFT code, 2 runs (64 atoms): 328 to 769 s each on 8 vCPUs (AMD EPYC, Intel Xeon).", "HSE06 relaxation, with a search for lower states, in our DFT code, 8 runs (64 atoms): 191 to 3,223 s each on 8 vCPUs (AMD EPYC, Intel Xeon).", "HSE06 band edges of the host in our DFT code, 2 runs (16 atoms): 33 s each on 16 vCPUs (AMD EPYC).", "HSE06 relaxation of the host's own cell in our DFT code (16 atoms): 37 s on 16 vCPUs (Intel Xeon).", "DD-RSH-CAM single point, with a search for lower states, in our DFT code, 2 runs (64 atoms): 414 to 1,022 s each on 8 vCPUs (AMD EPYC, Intel Xeon).", "DD-RSH-CAM relaxation, with a search for lower states, in our DFT code, 8 runs (64 atoms): 244 to 2,630 s each on 8 vCPUs (AMD EPYC, Intel Xeon).", "DD-RSH-CAM band edges of the host in our DFT code, 2 runs (16 atoms): 34 to 36 s each on 16 vCPUs (AMD EPYC).", "DD-RSH-CAM relaxation of the host's own cell in our DFT code (16 atoms): 61 s on 8 vCPUs (AMD EPYC).", "HSE06 single point of a reference in our DFT code, 2 runs (1 atoms): 7 to 12 s each on 8 vCPUs (AMD EPYC).", "r²SCAN single point, with a search for lower states, in our DFT code, 5 runs (64 atoms): 52 to 257 s each on 8 vCPUs (AMD EPYC, Intel Xeon).", "r²SCAN single point of a reference in our DFT code, 2 runs (1 atoms): 2 to 3 s each on 8 vCPUs (AMD EPYC)."]}